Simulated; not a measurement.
{"formula": "MgGe0.375Si0.625As2", "space_group": "I-42d", "property": "random alloy", "of": {"alloy": "MgGe1-xSixAs2", "x": 0.625}, "method": {"name": "r²SCAN on a special quasirandom cell of 96 atoms, at 0 K and without the entropy of mixing; the gap is HSE06's without spin–orbit coupling, self-consistent on one k-point, plus what a dense mesh adds in the end members, and with degenerate band edges averaged", "program": "The DFT code, and icet 4.0 for the arrangement", "known_error": "In our tests on 14 alloys of tetrahedral semiconductors, the gap (with spin–orbit coupling, where that was calculated) was on average 0.2 eV narrower than the measured one (mostly at low temperature); outside the nitrides the bowing was on average 0.1 eV off, and usually too small; and six alloys' interaction parameters lay on average 0.03 eV from those fitted to phase diagrams, usually above."}, "notes": ["The gap with spin–orbit coupling is HSE06's, less the 0.04 eV that the coupling takes from the end members' gaps in r²SCAN, in proportion.", "The distances are means over each shared site's 4 nearest atoms."], "values": {"band_gap_eV": 1.84, "band_gap_with_spin_orbit_eV": 1.8, "gap_type": "direct", "valence_top_at": "Γ", "conduction_bottom_at": "Γ", "bowing_at_this_x_eV": 0.01, "end_members_gaps_in_this_structure_eV": {"MgGeAs2": 1.51, "MgSiAs2": 1.81}, "mixing_energy_meV_per_atom": 0.5, "interaction_parameter_eV_per_shared_site": 0.009, "formation_energy_eV_per_atom": -0.398, "density_g_per_cm3": 3.81, "volume_Å3_per_atom": 23.86, "volume_above_vegards_law_percent": 0.0, "mean_nearest_neighbour_distances_Å": {"Ge–As": 2.43, "Si–As": 2.36}}, "structure": {"cell": {"a": 5.933, "c": 10.843}, "sites": [["Mg", "4a", 0, 0, 0], [{"Ge": 0.375, "Si": 0.625}, "4b", 0, 0, 0.5], ["As", "8d", 0.2824, 0.25, 0.125]], "relaxed_in": "r²SCAN", "starting_structure": "one between the relaxed MgGeAs2 and MgSiAs2, both begun in the structure of MgGeAs2, which is a calculated one from the Materials Project"}, "ground_state": {"method": "r²SCAN", "program": "dft", "energy_above_hull_meV_per_atom": 3}, "notes_on_the_results": {"notes": ["Two conduction states at Γ cross in this series. One is zinc blende's s-like state, which is the lower of the two in MgGeAs2. The cations' order folds the other to Γ from zinc blende's zone boundary, and it's the lower in MgSiAs2, whose least gap needn't be at Γ. This cell's edge is the folded one, by an unfolding of its semilocal levels onto zinc blende, with the shift that HSE06 gives them in the end members. So its gap at Γ is direct only by folding, and probably absorbs light weakly. The bowing is taken between the end members' HSE06 gaps to that same state, which are 1.90 eV in MgGeAs2 and 1.81 in MgSiAs2.", "The structure is the supercell's average, in MgGeAs2's symmetry, and the atoms lie up to 0.08 Å from its sites. A learned potential took the relaxation's first steps, and DFT finished it.", "The formation energy is relative to hcp Mg, diamond Si, diamond Ge and black As (not its usual form)."]}, "run_times": {"this_property": ["r²SCAN single point, 2 runs (8 atoms): 14 s (200 k-points) and 26 s (75 k-points, spin-polarised) on 4 vCPUs (Intel Xeon Platinum 8488C).", "r²SCAN relaxation (8 atoms, 75 k-points, 5 steps): 11 s on 4 vCPUs (Intel Xeon 6975P-C).", "r²SCAN single point with band energies, 2 runs (8 atoms, 75 k-points): 7 s (bands at 14 k-points) and 12 s (bands at 49 k-points) on 4 vCPUs (Intel Xeon 6975P-C).", "The learned potential PET-MAD, first guess at the structure, which DFT may not use (8 atoms): 13 s on 4 vCPUs (AMD EPYC).", "r²SCAN single point, 4 runs (8 atoms): from 9 s (75 k-points, spin-polarised) to 11 s (96 k-points) on 4 vCPUs (AMD EPYC), summing to 40 s.", "r²SCAN relaxation (8 atoms, 75 k-points, 5 steps): 10 s on 4 vCPUs (AMD EPYC).", "r²SCAN relaxation (96 atoms, 2×2×2 k-mesh, 4 steps): 1.8 min on 16 vCPUs (AMD EPYC).", "r²SCAN single point with band energies, 4 runs (8 atoms): from 7 s (12 k-points, bands at 5 k-points) to 10 s (75 k-points, bands at 38 k-points) on 4 vCPUs (AMD EPYC), summing to 32 s.", "r²SCAN single point with band energies (96 atoms, 1 k-point, bands at 1 k-point): 18 s on 16 vCPUs (AMD EPYC).", "The learned potential PET-MAD, relaxations of the shaken end members, with the choice of their supercell (96 atoms): 54 s on 4 vCPUs (AMD EPYC).", "HSE06 single point with band energies, 4 runs (8 atoms, bands at 5 k-points): from 18 s (12 k-points) to 26 s (75 k-points) on 16 vCPUs (AMD EPYC), summing to 86 s.", "icet and the learned potential PET-MAD, search for a special quasirandom structure, and its relaxation to start DFT from (96 atoms): 40 s on 4 vCPUs (AMD EPYC).", "r²SCAN+SOC single point with band energies, 2 runs (8 atoms, 12 k-points, bands at 5 k-points): 15 to 17 s each on 4 vCPUs (AMD EPYC).", "HSE06 single point with unfolded bands (96 atoms, 1 k-point, bands at 1 k-point): 13 min on 32 vCPUs (AMD EPYC).", "HSE06 single point with unfolded bands, 2 runs (8 atoms, 12 k-points, bands at 2 k-points): 61 to 94 s each on 16 vCPUs (Intel Xeon).", "r²SCAN single point with unfolded bands, 3 runs (bands at 2 k-points): from 3 s (8 atoms, 12 k-points) to 2.8 min (96 atoms, 1 k-point) on 16 vCPUs (Intel Xeon), summing to 3.0 min.", "Together these used 9.6 vCPU-hours.", "Its runs, timed or not, include those on its pure end members."]}}